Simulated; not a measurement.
{"material": "amorphous SiO₂/largely crystalline HfO₂ with an oxide layer of 75% Lu and 25% Al", "family": "dipole layers between amorphous silica and largely crystalline hafnia", "design": {"dopant": "Al", "codopant": "Lu", "share": 75}, "added_cations_1e14_per_cm2": {"Al": 1.81, "Lu": 5.44}, "method": "Learned potentials made this structure. NEP89 quenched the two films, and PET-MAD relaxed them, and then, with every mass set to 25 u, melted the middle of the stack at 5000 K, held it at 3200 K for 4.5 ps, cooled it to 1400 K in 9 ps and then to 100 K, and relaxed it. r²SCAN at 500 eV (PAW, Γ point, dipole correction) then relaxed it for up to 12 steps, towards 0.12 eV/Å. Atoms tagged 0 stayed where the potentials put them, and those tagged 2 moved as one body. The undoped stacks' and crystalline oxides' values were calculated beforehand in the DFT code, with the same PAW files. A threshold shift is the vacuum step of a blank, which is the same stack with a layer of HfO₂, less this stack's.", "check_against_measurements": "This method missed its check: for six elements, differences between mean shifts were 0.32 V off, where 0.25 was allowed and predicting no change gives 0.44. That supports a large change's direction, and not its size. The other quantities are unchecked. Measured with Al alone, in other stacks: +40 mV for each 10¹⁴/cm² (Suarez-Segovia et al., IEEE Electron Device Letters), and +0.12 V for 0.56 nm of its oxide (Zheng et al., IEEE Transactions on Electron Devices, 2022). No measured shift was compared for Lu.", "limits": "There is no silicon channel, gate metal or fixed charge, and the layer was put at the interface by hand. The potentials have no explicit long-range electrostatics. PET-MAD's energies favour large dipoles more than r²SCAN's do, so it probably exaggerates differences between layers. The slab's free faces can set its gap. The melt's height is fixed by an assumed volume for each oxide, which the added thickness mostly repeats.", "note": "This is one small glass. Its step scatters from glass to glass by 0.6 to 1.2 V, depending on the layer, so only the mean of many is a prediction. A state's shares are as the DFT code divides it among the atoms, and another division would give other shares.", "zero_of_the_shifts": "The blank only adds HfO₂ to HfO₂, which should shift nothing, yet its vacuum step lies 0.26 ± 0.05 V from that of the stack with no layer, for an unknown cause. So the zero of these shifts is unsure by about that much, and those from the blank were mostly more negative than the measured ones. This layer's mean shift is negative from the blank and positive from the stack with no layer, so the calculation doesn't show which way it moves a threshold.", "threshold_shift_of_all_cells_V": {"mean": -0.116, "standard_error": 0.075, "cells": 128, "mean_from_the_stack_with_no_layer": 0.149}, "r2SCAN": {"vacuum_step_hafnia_less_silica_eV": -0.832, "slab_gap_eV": 4.117, "highest_filled_state_shares": {"O": 0.93, "Si": 0.0, "Hf": 0.04, "Lu": 0.02, "Al": 0.0}, "lowest_empty_state_shares": {"O": 0.41, "Si": 0.01, "Hf": 0.58, "Lu": 0.0, "Al": 0.0}, "threshold_shift_V": -0.271, "largest_force_left_eV_per_angstrom": 0.073, "dopants": {"Al": {"effective_coordination_number": 3.86, "oxygen_bond_angstrom": 1.767, "share_of_its_oxygens_on_Si": 0.43, "share_of_its_oxygens_on_Hf": 0.29}, "Lu": {"effective_coordination_number": 5.39, "oxygen_bond_angstrom": 2.2, "share_of_its_oxygens_on_Si": 0.3, "share_of_its_oxygens_on_Hf": 0.74}}, "Si_O_Si_bridges": 39, "oxygens_on_one_Si": 17, "O_O_bonds": 0}, "structure_from_the_learned_potentials": {"cell_angstrom": [10.5, 10.5, 29.0], "elements": "O Si O Si O O Si Si O Si O Si O O O O Si O O O O Si Si O O O Si O O O O O Si O O O O Si O O O O Si O O Si Si Si O O O Si O O Si O O O O O O Si Si O O O O O Si Si Si Si O O O O O Hf O Hf O Hf O O O O Hf O O O Hf O O O Hf Hf O O O O O Hf O O O Hf O O O O O Hf Hf Hf Hf Hf Hf O O Hf O O O O Hf Hf O Hf O O Hf O Hf O O O O Hf Hf Hf O O O O O O Lu Lu Lu O O O O Lu Lu Al O O O Al O O O Lu", "tags": "11000111100000111010100001100110101010001001010000001100100111111111110012121112111122121221121111122122122212211212212221221212222211112212121111111111111111111111", "positions_angstrom": [[2.307, 9.01, 13.571], [6.854, 1.211, 10.559], [5.775, 4.204, 5.522], [0.482, 7.724, 6.166], [7.397, 4.171, 7.532], [2.638, 3.728, 10.012], [4.659, 10.062, 11.396], [0.431, 9.681, 16.468], [4.846, 6.825, 13.373], [7.151, 4.893, 6.085], [1.87, 5.605, 8.401], [2.647, 4.184, 8.411], [4.549, 8.046, 6.423], [10.038, 4.964, 7.397], [6.844, 2.51, 9.598], [5.837, 6.028, 10.992], [5.874, 7.117, 9.854], [0.224, 9.252, 5.621], [7.352, 7.794, 9.852], [6.677, 8.81, 7.536], [8.061, 1.404, 11.597], [1.114, 0.074, 6.074], [10.056, 5.0, 5.766], [2.691, 8.866, 8.326], [0.391, 0.531, 7.442], [0.963, 5.186, 11.624], [4.953, 5.641, 12.307], [0.072, 7.45, 7.741], [1.223, 1.496, 5.292], [9.939, 5.861, 9.772], [2.427, 3.479, 12.836], [8.544, 4.627, 5.261], [3.049, 8.723, 9.872], [0.797, 4.043, 5.285], [3.42, 5.592, 11.714], [3.434, 2.932, 5.577], [6.926, 10.331, 9.702], [5.918, 7.465, 7.054], [4.088, 4.281, 7.676], [10.306, 6.548, 5.283], [5.472, 4.232, 12.857], [8.363, 1.619, 7.627], [0.286, 5.98, 8.422], [9.64, 3.418, 10.88], [2.669, 10.062, 6.127], [9.218, 6.883, 13.177], [9.507, 0.617, 8.249], [7.537, 9.067, 8.882], [5.611, 6.534, 8.347], [2.092, 7.518, 6.114], [8.942, 9.605, 8.354], [4.738, 3.371, 6.479], [0.143, 1.341, 12.255], [9.874, 1.132, 9.724], [7.131, 2.637, 8.017], [1.788, 3.089, 7.539], [8.906, 5.596, 12.19], [5.706, 2.26, 7.25], [6.842, 6.506, 6.117], [9.918, 8.056, 12.322], [3.214, 10.158, 10.677], [9.603, 1.808, 11.169], [3.841, 6.0, 16.074], [4.761, 8.41, 10.159], [2.654, 6.957, 15.495], [2.061, 7.747, 10.566], [4.894, 9.423, 12.789], [5.411, 0.97, 11.263], [2.389, 4.361, 11.507], [9.909, 4.967, 11.115], [1.808, 2.898, 5.901], [3.081, 8.616, 6.761], [2.32, 1.826, 14.839], [2.012, 8.948, 23.735], [7.637, 8.3, 16.803], [5.512, 8.946, 23.731], [5.464, 5.685, 20.053], [0.155, 1.44, 19.521], [1.996, 2.535, 19.729], [3.763, 2.548, 23.297], [5.302, 2.406, 15.509], [3.937, 1.595, 19.622], [6.782, 8.352, 19.231], [1.48, 4.362, 15.876], [3.765, 4.018, 21.906], [7.264, 4.017, 21.915], [7.204, 1.551, 19.524], [2.021, 6.505, 23.679], [1.87, 7.74, 19.564], [0.262, 4.021, 21.918], [7.261, 2.544, 23.301], [3.577, 2.73, 17.672], [1.98, 0.034, 19.997], [9.011, 6.504, 23.686], [1.933, 3.832, 18.154], [8.55, 9.308, 18.376], [4.078, 8.095, 18.488], [0.535, 5.462, 18.01], [0.291, 2.725, 17.88], [2.016, 3.697, 23.727], [7.266, 1.292, 21.715], [3.684, 6.471, 19.571], [3.77, 6.546, 21.72], [0.254, 1.295, 21.72], [9.054, 5.292, 20.044], [5.515, 5.135, 22.203], [0.26, 9.266, 21.921], [7.265, 6.544, 21.724], [10.388, 10.334, 17.917], [3.761, 9.266, 21.914], [9.01, 3.695, 23.735], [7.392, 6.46, 15.93], [0.505, 6.172, 15.988], [3.763, 7.797, 23.307], [0.276, 6.538, 19.668], [0.262, 7.8, 23.314], [9.012, 5.136, 22.21], [9.047, 2.565, 19.793], [5.513, 1.252, 23.667], [7.262, 7.796, 23.311], [3.761, 1.291, 21.715], [7.138, 0.18, 18.02], [7.264, 9.264, 21.916], [5.514, 6.502, 23.68], [4.078, 8.387, 14.356], [0.26, 2.548, 23.305], [4.018, 0.182, 18.132], [5.513, 10.38, 22.198], [0.264, 6.547, 21.729], [9.01, 8.947, 23.739], [2.01, 10.383, 22.204], [5.51, 3.694, 23.727], [7.337, 6.557, 19.637], [9.244, 7.71, 19.371], [8.958, 0.042, 20.044], [5.514, 0.326, 20.183], [2.01, 1.256, 23.671], [9.01, 10.384, 22.204], [2.497, 9.356, 18.498], [2.015, 5.137, 22.205], [2.043, 9.954, 16.601], [9.008, 1.253, 23.678], [5.507, 2.803, 19.494], [7.454, 2.738, 17.809], [3.626, 5.453, 17.639], [4.745, 9.73, 15.617], [5.707, 3.718, 17.439], [5.685, 9.137, 17.491], [3.809, 1.101, 16.14], [9.154, 5.526, 16.232], [3.893, 4.634, 15.095], [0.092, 6.416, 14.046], [10.318, 10.285, 15.151], [1.385, 7.405, 12.478], [9.022, 4.057, 18.094], [2.411, 3.569, 14.6], [2.116, 5.19, 19.986], [7.961, 7.096, 14.124], [5.139, 7.013, 16.03], [5.476, 3.82, 14.528], [7.145, 5.531, 17.945], [6.511, 4.701, 15.569], [0.224, 8.087, 16.749], [1.166, 0.404, 13.736]]}, "structure_after_r2SCAN": {"cell_angstrom": [10.5, 10.5, 29.0], "elements": "O Si O Si O O Si Si O Si O Si O O O O Si O O O O Si Si O O O Si O O O O O Si O O O O Si O O O O Si O O Si Si Si O O O Si O O Si O O O O O O Si Si O O O O O Si Si Si Si O O O O O Hf O Hf O Hf O O O O Hf O O O Hf O O O Hf Hf O O O O O Hf O O O Hf O O O O O Hf Hf Hf Hf Hf Hf O O Hf O O O O Hf Hf O Hf O O Hf O Hf O O O O Hf Hf Hf O O O O O O Lu Lu Lu O O O O Lu Lu Al O O O Al O O O Lu", "tags": "11000111100000111010100001100110101010001001010000001100100111111111110012121112111122121221121111122122122212211212212221221212222211112212121111111111111111111111", "positions_angstrom": [[2.433, 8.787, 13.597], [6.831, 1.188, 10.56], [5.775, 4.204, 5.522], [0.482, 7.724, 6.166], [7.397, 4.171, 7.532], [2.725, 3.71, 9.994], [4.659, 9.998, 11.436], [0.613, 9.33, 16.455], [5.09, 6.678, 13.382], [7.151, 4.893, 6.085], [1.87, 5.605, 8.401], [2.647, 4.184, 8.411], [4.549, 8.046, 6.423], [10.038, 4.964, 7.397], [6.83, 2.493, 9.598], [5.801, 5.927, 10.923], [5.88, 7.087, 9.858], [0.224, 9.252, 5.621], [7.35, 7.789, 9.855], [6.677, 8.81, 7.536], [8.051, 1.339, 11.589], [1.114, 0.074, 6.074], [10.056, 5.0, 5.766], [2.691, 8.866, 8.326], [0.391, 0.531, 7.442], [1.024, 5.03, 11.602], [5.049, 5.499, 12.31], [0.072, 7.45, 7.741], [1.223, 1.496, 5.292], [9.972, 5.793, 9.782], [2.499, 3.252, 12.785], [8.544, 4.627, 5.261], [3.056, 8.669, 9.876], [0.797, 4.043, 5.285], [3.443, 5.478, 11.883], [3.434, 2.932, 5.577], [6.902, 10.332, 9.672], [5.918, 7.465, 7.054], [4.088, 4.281, 7.676], [10.306, 6.548, 5.283], [5.574, 4.065, 12.792], [8.363, 1.619, 7.627], [0.286, 5.98, 8.422], [9.655, 3.326, 10.882], [2.669, 10.062, 6.127], [9.366, 6.731, 13.226], [9.507, 0.617, 8.249], [7.537, 9.067, 8.882], [5.611, 6.534, 8.347], [2.092, 7.518, 6.114], [8.942, 9.605, 8.354], [4.738, 3.371, 6.479], [0.123, 1.22, 12.285], [9.888, 1.08, 9.733], [7.131, 2.637, 8.017], [1.788, 3.089, 7.539], [8.977, 5.506, 12.192], [5.706, 2.26, 7.25], [6.842, 6.506, 6.117], [10.098, 7.914, 12.409], [3.201, 10.082, 10.728], [9.605, 1.722, 11.192], [3.976, 5.705, 16.053], [4.766, 8.368, 10.156], [2.798, 6.659, 15.447], [2.116, 7.637, 10.558], [4.934, 9.316, 12.798], [5.397, 0.917, 11.28], [2.455, 4.226, 11.527], [9.959, 4.869, 11.108], [1.808, 2.898, 5.901], [3.081, 8.616, 6.761], [2.443, 1.51, 14.752], [2.172, 8.55, 23.73], [7.788, 7.946, 16.83], [5.672, 8.548, 23.726], [5.614, 5.309, 20.037], [0.32, 1.059, 19.523], [2.16, 2.162, 19.729], [3.923, 2.151, 23.292], [5.374, 2.124, 15.403], [4.104, 1.22, 19.625], [6.972, 7.975, 19.25], [1.613, 4.026, 15.828], [3.925, 3.62, 21.901], [7.424, 3.619, 21.91], [7.367, 1.178, 19.517], [2.181, 6.107, 23.674], [2.004, 7.363, 19.528], [0.422, 3.623, 21.913], [7.421, 2.146, 23.296], [3.738, 2.396, 17.651], [2.145, -0.349, 20.003], [9.171, 6.106, 23.681], [2.09, 3.464, 18.164], [8.737, 8.918, 18.38], [4.234, 7.763, 18.542], [0.69, 5.089, 17.99], [0.462, 2.347, 17.876], [2.176, 3.299, 23.722], [7.426, 0.894, 21.71], [3.838, 6.11, 19.563], [3.93, 6.148, 21.716], [0.414, 0.897, 21.715], [9.207, 4.894, 20.031], [5.675, 4.737, 22.198], [0.42, 8.869, 21.916], [7.425, 6.147, 21.719], [10.616, 9.947, 17.936], [3.921, 8.868, 21.909], [9.17, 3.298, 23.73], [7.54, 6.132, 15.936], [0.641, 5.817, 15.977], [3.923, 7.399, 23.302], [0.435, 6.141, 19.668], [0.422, 7.402, 23.309], [9.172, 4.738, 22.206], [9.209, 2.179, 19.781], [5.673, 0.854, 23.662], [7.422, 7.399, 23.306], [3.921, 0.893, 21.71], [7.338, -0.186, 18.027], [7.424, 8.866, 21.911], [5.674, 6.104, 23.675], [4.212, 8.167, 14.376], [0.42, 2.15, 23.3], [4.14, -0.159, 18.111], [5.673, 9.982, 22.193], [0.424, 6.149, 21.724], [9.17, 8.55, 23.734], [2.17, 9.986, 22.198], [5.67, 3.296, 23.722], [7.493, 6.167, 19.632], [9.411, 7.301, 19.34], [9.138, -0.352, 20.041], [5.669, -0.062, 20.161], [2.17, 0.858, 23.666], [9.17, 9.986, 22.199], [2.631, 8.993, 18.494], [2.175, 4.739, 22.2], [2.229, 9.576, 16.553], [9.168, 0.855, 23.673], [5.671, 2.423, 19.472], [7.604, 2.369, 17.782], [3.732, 5.138, 17.606], [4.946, 9.445, 15.63], [5.873, 3.367, 17.392], [5.841, 8.811, 17.542], [3.923, 0.788, 16.104], [9.295, 5.167, 16.217], [4.016, 4.366, 15.034], [0.226, 6.161, 14.046], [10.459, 9.998, 15.185], [1.556, 7.18, 12.508], [9.183, 3.676, 18.08], [2.542, 3.264, 14.552], [2.275, 4.813, 19.979], [8.128, 6.917, 14.197], [5.284, 6.696, 16.061], [5.588, 3.561, 14.457], [7.287, 5.156, 17.925], [6.654, 4.388, 15.505], [0.373, 7.739, 16.723], [1.198, 0.136, 13.678]]}, "run_times": ["melt and quench of 2 cells with the learned potential PET-MAD, 64 runs (164 atoms): 2,341 to 5,345 s each on 4 vCPUs (AMD EPYC, Intel Xeon).", "r²SCAN relaxation, 128 runs (164 atoms): 129 to 1,800 s each on 16 vCPUs (AMD EPYC, Intel Xeon).", "HSE06 single point, 4 runs (164 atoms): 453 to 1,175 s each on 16 vCPUs (AMD EPYC, Intel Xeon)."]}